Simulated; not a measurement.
{"formula": "SrSn2Se4", "space_group": "Fdd2", "property": "relaxed structure and ground state", "method": {"name": "BEEF-vdW", "program": "VASP 6.6.1", "in_general": "The crystal is relaxed with density functional theory in VASP, a plane-wave PAW code, using BEEF-vdW, a nonlocal van der Waals functional that was trained on molecules, solids and surfaces, with spin. DFT starts from a learned potential's guess (PET-MAD or PET-OMat) where that lies near the starting structure, and from the starting structure too where the guess goes far. A few collinear magnetic orders are tried wherever a moment survives, and the relaxation keeps the starting symmetry unless such an order lowers it. All this is at 0 K, for perfectly ordered crystals, without zero-point energy, spin–orbit coupling or a Hubbard U. VASP gives the energies, forces and stresses, and our own optimiser moves the atoms and the cell, with the stress corrected for the finite cutoff."}, "values": {"volume_Å3_per_atom": 32.7, "density_g_per_cm3": 4.65, "formation_energy_eV_per_atom": -0.872, "band_gap_eV": 1.34, "least_direct_gap_eV": 1.35, "magnetic_order": "none"}, "structure": {"cell": {"a": 21.8, "b": 21.619, "c": 15.541}, "sites": [["Sr", "8a", 0, 0, 0], ["Sr", "8a", 0, 0, 0.4722], ["Sr", "16b", 0.0051, 0.2461, 0.9923], ["Sn", "16b", 0.0591, 0.1245, 0.1913], ["Sn", "16b", 0.0769, 0.3748, 0.2782], ["Sn", "16b", 0.1026, 0.3754, 0.7804], ["Sn", "16b", 0.1156, 0.1258, 0.7543], ["Se", "16b", 0.0341, 0.375, 0.5907], ["Se", "16b", 0.0329, 0.1228, 0.8745], ["Se", "16b", 0.0185, 0.1265, 0.3476], ["Se", "16b", 0.0272, 0.3774, 0.0721], ["Se", "16b", 0.1118, 0.2219, 0.6546], ["Se", "16b", 0.1129, 0.0313, 0.6519], ["Se", "16b", 0.1221, 0.2187, 0.1388], ["Se", "16b", 0.1226, 0.0299, 0.1404]], "relaxed_in": "BEEF-vdW", "starting_structure": "a measured one from the Crystallography Open Database", "before_relaxation": {"space_group": "Fdd2", "cell": {"a": 21.892, "b": 21.893, "c": 13.547}, "sites": [["Sr", "8a", 0, 0, 0], ["Sr", "8a", 0, 0, 0.4948], ["Sr", "16b", 0.0018, 0.2473, 0.9958], ["Sn", "16b", 0.0683, 0.1254, 0.2067], ["Sn", "16b", 0.0741, 0.3748, 0.2785], ["Sn", "16b", 0.1127, 0.3761, 0.7489], ["Sn", "16b", 0.114, 0.1246, 0.7488], ["Se", "16b", 0.0317, 0.3755, 0.6107], ["Se", "16b", 0.0337, 0.1231, 0.8794], ["Se", "16b", 0.0359, 0.127, 0.3844], ["Se", "16b", 0.0369, 0.3743, 0.0979], ["Se", "16b", 0.1205, 0.2153, 0.6332], ["Se", "16b", 0.121, 0.0355, 0.6299], ["Se", "16b", 0.1222, 0.2156, 0.1301], ["Se", "16b", 0.1227, 0.034, 0.1329]]}}, "measured": ["The calculation began from the structure of COD 4000406 (Assoud et al., Chemistry of Materials, 2004, doi:10.1021/cm0499242)."], "notes_on_the_results": {"notes": ["Relaxed SrSn₂Se₄: space group Fdd2, 56 atoms in the primitive cell, 32.70 Å³ per atom, 4.65 g/cm³", "Neighbours: Sr1 and Sr3 have 8 Se at 3.13 to 3.65 Å. Sr2 has 8 Se (6 at 3.13 to 3.37 and 2 at 3.78 Å). Sn1 and Sn4 have 4 Se at 2.56 to 2.60 Å [SnSe₄ tetrahedron, angles 103 to 119°]. Sn2 and Sn3 have 4 Se (3 at 2.82 to 2.95 and 1 at 3.30 to 3.38 Å) [SnSe₄, with angles of 85 to 135°; more Se from 3.86 Å]. Se1 and Se4 have 2 Sn (1 at 2.56 to 2.57 and 1 at 3.30 to 3.38 Å) and 2 Sr at 3.13 to 3.15 Å. Se2, Se3 and Se7 have 2 Sn at 2.59 to 2.88 Å (81 to 102° apart) and 2 Sr at 3.29 to 3.59 Å. Se5 has 2 Sn at 2.59 and 2.95 Å (79° apart) and 2 Sr at 3.25 and 3.65 Å. Se6 has 2 Sn at 2.59 and 2.88 Å (81° apart) and 2 Sr at 3.29 and 3.78 Å. Se8 has 2 Sn at 2.59 and 2.91 Å (80° apart) and 2 Sr at 3.34 and 3.51 Å. The shortest Sn–Sn distance is 3.55 Å and Sr–Sn 3.98 Å.", "DFT ends in this structure both from the starting structure and from a learned potential's guess.", "Formation energy: −0.872 eV per atom, from fcc Sr (space group Fm-3m), grey Sn (space group Fd-3m) and trigonal Se (space group P3_121).", "Magnetism: no moments survive from a start with parallel spins.", "Band gap (BEEF-vdW): 1.34 eV, indirect, from a point near k = (0.17, 0, 0.23) to a point near k = (0, 0, 0.35). At their nearest, the two edges' k-points lie 0.07 Å⁻¹ apart. The least direct gap is 1.35 eV, at a point near k = (0, 0, 0.31). Here k is in the reciprocal axes of the conventional cell."]}, "run_times": {"this_calculation": ["The learned potential PET-MAD, first guess at the structure, which DFT may not use (56 atoms): 29 s on 4 vCPUs (AMD EPYC).", "VASP, BEEF-vdW single point, 3 runs (56 atoms): from 16 min to 44 min (both of those: 4 k-points, spin-polarised, light settings) on 32 vCPUs, summing to 90 min.", "The learned potential PET-OMat, finite-difference Hessian to precondition DFT's relaxation, 3 runs (56 atoms): 16 to 20 s each on 4 vCPUs, summing to 55 s.", "VASP, BEEF-vdW relaxation, 3 runs (56 atoms, 4 k-points): from 85 min (5 steps) to 2.2 h (17 steps) on 32 vCPUs (AMD EPYC), summing to 5.4 h.", "VASP, BEEF-vdW single point with band energies (56 atoms, 2×2×2 k-mesh, bands at 63 k-points): 4.1 h on 32 vCPUs (AMD EPYC).", "Together these used 353 vCPU-hours."]}}